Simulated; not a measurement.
{"formula": "KAcTiO4", "space_group": "P4/nmm", "property": "spin–orbit splittings at the band edges", "method": {"name": "r²SCAN with spin–orbit coupling", "program": "dft", "known_error": "In our tests on 11 semiconductors with no atom heavier than tellurium, r²SCAN's split-off energies were typically 5% under the measured ones (in Carrier and Wei, arXiv:cond-mat/0403409), while its gaps are usually too narrow, and its spin splittings have had only one test against measurement (Sakano et al., arXiv:1205.3005)."}, "notes": ["The bands, and so the gap, were made self-consistent with spin–orbit coupling, with no atom moved.", "The crystal has an inversion, which with time reversal keeps every level twofold, so no band's spins are split.", "Coordinates of k are in the reciprocal axes of the conventional cell.", "The remaining notes are on the crystal's structure and ground state.", "The gap in r²SCAN is typically 20 to 30% too narrow, by our tests."], "structure": {"origin_choice": 2, "cell": {"a": 3.859, "c": 13.887}, "sites": [["K", "2c", 0.25, 0.25, 0.0913], ["Ac", "2c", 0.25, 0.25, 0.3907], ["Ti", "2c", 0.25, 0.25, 0.7676], ["O", "2c", 0.25, 0.25, 0.5729], ["O", "2c", 0.25, 0.25, 0.8924], ["O", "4f", 0.75, 0.25, 0.263]], "relaxed_in": "r²SCAN", "starting_structure": "a guess, made by putting other elements into another crystal's structure, and relaxing or resizing it with learned potentials"}, "values": {"r²SCAN_gap_without_the_coupling_eV": 2.89, "r²SCAN_gap_with_the_coupling_eV": 2.83, "valence_top_at": "near k = (0.2, 0.2, 0)", "conduction_bottom_at": "Γ", "valence_spin_splitting_meV": 0, "valence_spin_splitting_coefficient_α_eV_Å": 0, "conduction_spin_splitting_meV": 0, "conduction_spin_splitting_coefficient_α_eV_Å": 0}, "ground_state": {"method": "r²SCAN", "program": "dft", "energy_above_hull_meV_per_atom": 0, "magnetic_order": "none"}, "notes_on_the_results": {"notes": ["Without the coupling, neither edge is a threefold level that lies clear of the other bands, so no split-off energy is given."]}, "run_times": {"this_property": ["r²SCAN+SOC single point with band energies (14 atoms, 50 k-points, with a search for the band edges over many further k-points): 4.0 min on 16 vCPUs (Intel Xeon)."]}}